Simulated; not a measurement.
{"material": "amorphous Zr₂Al₂O₇", "defect": "Hf in place of Zr", "method": "These results are calculated by density functional theory, in the hybrid HSE06 unless a key names another functional. The film is modelled by 6 periodic cells, with no surface, which were chosen from 8 for a low energy and a wide gap. First the learned potential PET-MAD-S 1.6 quenched them from the melt at about 60 K/ps, with springs to keep hot anions from pairing. r²SCAN then aged each by keeping whichever of over 100 local disturbances lowered it, and r²SCAN+rVV10 relaxed it to zero stress. Plain r²SCAN then relaxed its atoms once more. Each site is a random Zr atom of a cell. The film only relaxes about the defect, and isn't melted or annealed with it, so an impurity that was there during growth may be bonded otherwise. Our plane-wave PAW DFT code relaxed each charge at fixed volume and spin, first in r²SCAN (500 eV) from distorted starts and from the neighbouring charges' structures, and then in HSE06 (450 eV) from the best of those, at Γ. Spin–orbit coupling and zero-point motion are left out. Charged cells have Kumagai and Oba's correction, and vertical levels that of Gake et al., both in our own code, with the film's dielectric constants from perturbation theory in r²SCAN, at Γ in one to three of its cells.", "known_error": "In our tests, mostly on vacancies, H and main-group guests in oxides and nitrides, a site's thermodynamic level in HSE06 moved by 0.05 eV in VASP at the same structures (root mean square), by 0.2 in a cell four times as large, and by 0.2 with 60% more starts, which moved a mean of six sites by 0.1. Most hardly moved, and a few by 1 eV or more. Those starts moved HSE06's vertical levels by 0.4 eV, and formation energies in both HSE06 and r²SCAN by 0.2, apart from two sites in Si₃N₄. Where we compared them, HSE06's gaps of such cells lay from about 1.5 eV under measured ones (SiO₂ and AlN) to about 1 over (Nb₂O₅), so whether a level near an edge is in a real film's gap isn't settled.", "check_against_measurements": "In HSE06, eleven vertical levels in amorphous oxides were 0.9 eV from measured absorption, photoemission and detrapping energies (root mean square), which misses our bar of 0.6, though an absorption also has the attraction that these leave out. The error in a change was 1.2 eV, against 2.1 for predicting none. HSE06's thermodynamic levels in two silicate glasses failed against redox potentials in melts: under 80% of pairs were in order, and changes were worse than predicting none. A melt compensates each charge and these cells don't, and the errors follow the defect's charge, by about 1 eV for each unit.", "definitions": "A level is the Fermi level at which two relaxed charges are equal in energy, whatever barrier lies between them. A vertical level keeps the atoms of its first charge, and has no attraction between electron and hole. Each method's edges are its own highest filled and lowest empty levels of the same cell with nothing added. They can be tail states, and they and the film's own traps can lie on the miscoordinated atoms that a fast quench leaves. U is the level at which a charge gains an electron less that at which it loses one. It is given only at sites where every carrier is on or beside the defect, and the spin on the Hf changes in both steps with no bond between anions made or broken, so its mean needn't be the difference of the mean levels. A carrier counts as spread if under about half of it lies in a sphere of 15 atoms' volume. So small a cell can't hold a shallow, hydrogen-like state. A state with no unpaired electron is spin-restricted. Each method has its own state of each charge, which is the lowest that it found, except that one with a spread carrier has to be 0.7 eV lower to count, and one with a carrier trapped elsewhere 0.5 eV. Charges that weren't tried can be lower, as the film itself can trap further carriers. A bond is any contact within 0.45 Å of the covalent radii's sum that no third atom bridges at over 80°. Formation energies have the Fermi level at the method's own valence edge, and exchange atoms with hcp Hf and ω-Zr. They leave out what the glass itself gained, where undoing the defect shows a gain. If the Hf held all the change, its formal valence would be the charge plus 4. An atom's spin or share is that in its Voronoi cell.", "charges_tried": ["+1", "0", "−1"], "site": "3 of 6", "place_angstrom": [7.2, 2.18, 7.24], "bonds_of_the_Zr_that_was_there_in_r2scan": "O at 2.11, O at 2.14, O at 2.15, O at 2.17, O at 2.28, O at 2.30, O at 2.41, O at 2.49 Å", "the_host_cells_atoms_by_number_of_bonds_in_r2scan": {"Al": {"4": 6, "5": 11, "6": 3}, "O": {"2": 1, "3": 41, "4": 27, "5": 1}, "Zr": {"6": 5, "7": 9, "8": 6}}, "structure_before_relaxing_made_from_the_r2scan_host": {"lattice_angstrom": [[10.714, -0.112, -0.117], [-0.111, 10.955, 0.181], [-0.117, 0.184, 10.579]], "positions_angstrom": {"Al1": [8.22, 5.97, 4.53], "Al2": [-0.12, 9.54, 8.45], "Al3": [1.67, 11.92, 8.99], "Al4": [3.03, 5.37, 9.95], "Al5": [2.36, 6.04, 5.57], "Al6": [3.88, 1.42, 3.73], "Al7": [2.24, 8.37, 7.06], "Al8": [3.09, 9.42, 4.25], "Al9": [5.32, 5.04, 1.35], "Al10": [0.44, 10.5, 5.94], "Al11": [8.19, 6.18, 1.5], "Al12": [6.21, 10.92, 4.42], "Al13": [10.07, 7.25, 6.2], "Al14": [9.05, 4.87, 7.51], "Al15": [2.43, 8.72, 9.98], "Al16": [0.48, 9.7, 2.77], "Al17": [6.4, 0.67, 9.99], "Al18": [9.58, 0.92, 4.0], "Al19": [8.04, 8.99, 10.18], "Al20": [10.27, 1.46, 7.39], "O21": [3.46, 7.43, 6.14], "O22": [1.35, 4.75, 6.34], "O23": [5.18, 2.95, 7.46], "O24": [4.55, 4.38, 10.53], "O25": [7.58, 3.0, 1.59], "O26": [10.49, 10.19, 4.18], "O27": [0.03, 1.33, 9.42], "O28": [7.52, 8.66, 8.51], "O29": [3.18, 10.85, 3.2], "O30": [9.52, 5.05, 0.88], "O31": [9.71, 9.64, 9.77], "O32": [1.08, 7.31, 6.11], "O33": [3.54, 7.08, 9.63], "O34": [7.69, 10.77, 10.78], "O35": [8.66, 0.64, 7.5], "O36": [5.28, 4.23, 2.88], "O37": [8.04, 10.95, 4.48], "O38": [4.25, 8.09, 3.63], "O39": [9.62, 4.55, 9.16], "O40": [3.62, 9.01, 1.01], "O41": [9.45, 2.41, 0.06], "O42": [1.24, 5.3, 9.75], "O43": [9.86, 9.13, 6.68], "O44": [9.32, 5.28, 5.77], "O45": [4.66, 10.03, 5.07], "O46": [3.22, 2.28, 2.34], "O47": [9.79, 1.19, 2.27], "O48": [10.56, 1.17, 5.52], "O49": [6.85, 3.41, 5.56], "O50": [5.54, 9.14, 7.09], "O51": [0.85, 3.25, 1.36], "O52": [8.86, 7.26, 0.18], "O53": [2.43, 5.87, 3.78], "O54": [8.99, 2.66, 4.07], "O55": [9.31, 3.02, 7.04], "O56": [4.94, 0.8, 0.14], "O57": [1.74, 8.62, 3.27], "O58": [7.41, 7.53, 2.46], "O59": [2.77, 5.2, 1.28], "O60": [2.07, 10.51, 10.01], "O61": [8.18, 5.06, 3.06], "O62": [6.55, 6.13, 5.12], "O63": [6.73, 2.38, 9.48], "O64": [6.9, 5.35, 0.56], "O65": [1.14, 8.31, 8.6], "O66": [1.11, 2.54, 7.71], "O67": [3.78, 1.5, 5.49], "O68": [9.22, 7.45, 4.58], "O69": [6.28, -2.27, 10.36], "O70": [6.42, 0.61, 5.99], "O71": [7.17, 8.8, 5.33], "O72": [0.19, 4.42, 3.54], "O73": [3.35, 1.3, 7.99], "O74": [9.58, 9.36, 1.94], "O75": [1.88, 2.93, 4.71], "O76": [3.47, 9.21, 8.28], "O77": [1.38, 7.54, 0.54], "O78": [9.65, 6.64, 7.86], "O79": [4.77, 6.65, 1.66], "O80": [1.06, -0.05, 1.41], "O81": [2.39, 2.13, 10.19], "O82": [5.61, 6.62, 7.51], "O83": [6.43, 9.87, 2.97], "O84": [0.66, 10.96, 7.73], "O85": [7.36, 4.45, 8.02], "O86": [3.86, 4.81, 5.86], "O87": [3.2, 4.16, 8.53], "O88": [5.94, 11.2, 8.5], "O89": [2.13, 9.81, 5.86], "O90": [5.67, 1.46, 3.52], "Zr91": [3.04, 0.32, 0.98], "Zr92": [10.71, 3.5, 5.26], "Zr93": [9.77, 0.45, 11.0], "Zr94": [5.72, 4.83, 6.61], "Zr95": [4.5, 0.0, 6.83], "Zr96": [2.76, 7.1, 2.16], "Zr97": [7.54, 9.91, 7.02], "Zr98": [5.23, 8.06, 8.8], "Zr99": [9.63, 3.32, 2.13], "Zr100": [2.14, 3.94, 2.8], "Zr101": [8.36, 9.04, 3.54], "Zr102": [10.45, 6.58, 9.86], "Zr103": [5.53, 8.5, 1.83], "Zr104": [5.37, 7.84, 5.46], "Zr105": [7.83, 4.01, 10.19], "Zr106": [4.36, 2.7, 9.4], "Zr107": [0.49, 3.38, 9.95], "Zr108": [6.79, 3.18, 3.46], "Zr109": [2.87, 3.12, 6.61], "Hf110": [7.2, 2.18, 7.24]}}, "gap_in_hse06_ev": 5.06, "gap_in_r2scan_ev": 3.94, "levels": [{"charges": "+1/0", "above_valence_edge_in_hse06_ev": 1.05, "below_conduction_edge_in_hse06_ev": 4.01, "above_valence_edge_in_r2scan_ev": 0.33, "notes_on_hse06": ["Here a carrier lies mainly on the film's atoms beyond the defect's first neighbours at charge +1, in a trap that the film has anyway or that the defect made."]}, {"charges": "0/−1", "above_valence_edge_in_hse06_ev": 4.95, "below_conduction_edge_in_hse06_ev": 0.12, "above_valence_edge_in_r2scan_ev": 3.87}], "vertical_levels": [{"from_charge": "−1", "to_charge": "0", "above_valence_edge_in_hse06_ev": 3.82, "below_conduction_edge_in_hse06_ev": 1.24}], "states_in_hse06": [{"charge": "+1", "unpaired_electrons": 1, "carriers": "some trapped elsewhere in the film", "lowest_of_the_charges_tried_at_fermi_levels": "below 1.05 eV", "formation_energy_in_r2scan_ev": -0.4, "correction_included_in_hse06_ev": 0.2, "bonds_of_the_added_Hf": "O at 2.10, O at 2.13, O at 2.14, O at 2.16, O at 2.28, O at 2.28, O at 2.42, O at 2.44 Å", "atoms_with_most_spin": [{"atom": "O75", "spin": 0.51, "from_the_added_atom_angstrom": 5.9, "bonds": "Zr at 2.10, Zr at 2.14, Zr at 2.32 Å"}, {"atom": "O22", "spin": 0.48, "from_the_added_atom_angstrom": 5.6, "bonds": "Al at 1.84, Zr at 2.09, Zr at 2.28 Å"}], "other_minima": [{"uncorrected_energy_over_this_in_hse06_ev": 1.22, "unpaired_electrons": 1, "carriers": "on or beside the defect"}], "unpaired_electrons_tried_in_either_method": [1], "starts": {"HSE06": 3, "r²SCAN": 8}, "largest_force_ev_per_angstrom": 0.02, "relaxed_positions_of_atoms_that_moved_over_0.15_angstrom": {"O22": [1.36, 4.71, 6.19], "O46": [3.15, 2.36, 2.55], "O75": [1.85, 3.12, 4.9], "Zr92": [10.53, 3.46, 5.26]}}, {"charge": "0", "unpaired_electrons": 0, "lowest_of_the_charges_tried_at_fermi_levels": "above 1.05 eV and below 4.95 eV", "formation_energy_in_r2scan_ev": -0.07, "bonds_of_the_added_Hf": "O at 2.10, O at 2.13, O at 2.15, O at 2.15, O at 2.27, O at 2.29, O at 2.40, O at 2.49 Å", "unpaired_electrons_tried_in_either_method": [0], "starts": {"HSE06": 1, "r²SCAN": 7}, "largest_force_ev_per_angstrom": 0.036}, {"charge": "−1", "unpaired_electrons": 1, "carriers": "on or beside the defect", "lowest_of_the_charges_tried_at_fermi_levels": "above 4.95 eV", "formation_energy_in_r2scan_ev": 3.8, "correction_included_in_hse06_ev": 0.0, "bonds_of_the_added_Hf": "O at 2.13, O at 2.14, O at 2.19, O at 2.25, O at 2.26, O at 2.30, O at 2.31, O at 2.81 Å", "atoms_with_most_spin": [{"atom": "Zr105", "spin": 0.32, "from_the_added_atom_angstrom": 3.3, "bonds": "O at 2.07, O at 2.10, O at 2.17, O at 2.17, O at 2.20, O at 2.32, O at 2.43 Å"}, {"atom": "Hf110", "spin": 0.27}], "other_minima": [{"uncorrected_energy_over_this_in_hse06_ev": -0.3, "unpaired_electrons": 1, "carriers": "some trapped elsewhere in the film"}, {"uncorrected_energy_over_this_in_hse06_ev": -0.06, "unpaired_electrons": 1, "carriers": "some trapped elsewhere in the film"}], "unpaired_electrons_tried_in_either_method": [1], "starts": {"HSE06": 3, "r²SCAN": 9}, "largest_force_ev_per_angstrom": 0.031, "relaxed_positions_of_atoms_that_moved_over_0.15_angstrom": {"O63": [6.58, 2.35, 9.5], "O88": [5.9, 11.02, 8.56], "Hf110": [7.27, 2.33, 7.3]}}]}